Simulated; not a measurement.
{"formula": "Rb2S2O3·H2O", "space_group": "C2/m", "property": "effective masses", "method": {"name": "r²SCAN without spin–orbit coupling or phonons, as the bare bands' conductivity masses, averaged over each edge's carriers at 300 K", "program": "The DFT code and BoltzTraP2 26.3.1", "known_error": "We have no test on bands as narrow as its holes', whose masses depend strongly on the functional, and whose real carriers often hop as small polarons, while in our tests the electrons' masses of 12 semiconductors were 8% off HSE06's."}, "notes": ["A carrier's mass is the harmonic mean over directions.", "The distance to the next band is the least at one k-point, among the states within 0.1 eV of the edge.", "Coordinates of k are in the reciprocal axes of the conventional cell.", "The remaining notes are on the crystal's structure and ground state.", "The gap in r²SCAN is typically 20 to 30% too narrow, by our tests."], "caution": "The crystal's structure or ground state is in some doubt; see the notes after the results.", "values": {"electron_mass_mₑ": 0.79, "electron_masses_by_direction_mₑ": {"at 4° from the normal to the ab plane": 0.57, "along b": 0.95, "at 4° from a": 0.99}, "electron_density_of_states_mass_mₑ": 0.76, "effective_density_of_conduction_states_at_300_K_per_cm3": 1.7e+19, "conduction_bottom_at": "Γ", "distance_to_the_next_conduction_band_eV": 0.2, "hole_mass_mₑ": 5.8, "hole_masses_by_direction_mₑ": {"along b": 2.5, "along a": 14, "normal to the ab plane": 22}, "hole_density_of_states_mass_mₑ": 5.6, "effective_density_of_valence_states_at_300_K_per_cm3": 3.3e+20, "valence_top_at": "zone-boundary point k = (1, 0, 0)", "distance_to_the_next_valence_band_eV": 0.38}, "structure": {"cell": {"a": 10.313, "b": 5.938, "c": 11.871, "beta": 114.82}, "sites": [["Rb", "4i", 0.1316, 0, 0.4281], ["Rb", "4i", 0.3277, 0, 0.8301], ["H", "4i", -0.0526, 0, 0.0878], ["H", "4i", 0.1136, 0, 0.1342], ["S", "4i", 0.3193, 0, 0.1246], ["S", "4i", 0.4113, 0, 0.3149], ["O", "4i", 0.0358, 0, 0.1617], ["O", "4i", 0.4324, 0, 0.6432], ["O", "8j", 0.1369, 0.2953, 0.6432]], "relaxed_in": "r²SCAN", "starting_structure": "a calculated one from the Materials Project"}, "ground_state": {"method": "r²SCAN", "program": "dft", "energy_above_hull_meV_per_atom": 44, "magnetic_order": "none"}, "notes_on_the_results": {"notes": ["The remaining notes are on the crystal's structure and ground state.", "The crystal's relaxation moved far from the starting structure."]}, "run_times": {"this_property": ["r²SCAN single point with band energies, 5 runs (20 atoms, 32 k-points): from 7 s (bands at 57 k-points) to 15 s (bands at 320 k-points) on 16 vCPUs (AMD EPYC), summing to 63 s.", "BoltzTraP2, band interpolation and Boltzmann transport (20 atoms, 4 bands, 420 irreducible k-points): 4 s on 4 vCPUs (Intel Xeon).", "Together these used 17 vCPU-minutes."]}}